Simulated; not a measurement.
{"formula": "V3W", "space_group": "Fm-3m", "property": "optical response and colour of a metal", "method": {"name": "r²SCAN", "program": "dft", "known_error": "In our tests on 21 metals, its reflectance near 633 nm missed the measured one by 4 percentage points in the median, but by 19 to 28 in copper, TiN and AuAl₂, and in an earlier test by 38 in VN."}, "notes": ["The spectrum is that of independent particles, without local fields or spin–orbit coupling. The free electrons' damping isn't calculated, but taken as 0.1 eV. The transitions between bands are smeared by 0.1 eV, and their lifetimes, which would smooth peaks and dips, are left out.", "A reflectance is a flat surface's at normal incidence, and the colour is that of its mirror reflection in daylight. They and ε are means over polarisations. The film is free-standing and has that mean ε, and the sunlight is AM1.5G. The sphere is far smaller than the wavelength, and a value for a range is a mean over photon energy. The dip is the lowest clear local minimum from 390 to 750 nm, and its place is only rough.", "These are the figures of the magnetic order that is given, and can change much with that order. The plasma energy and colour can be far off if the moments are false. Its magnetic order, with its orbitals, has less symmetry than the structure, and so adds to any difference between polarisations. Domains, or warmth, would average that part out.", "The lowest plasmon is taken as the first energy at which ε₁ rises through zero with an ε₂ under 2, or under 5 if that zero is sharp. The strongest peak of energy loss can lie far higher. Over 8 eV ε₁ often grazes zero, so the plasmon can be many eV wide, and another zero could have counted. Its energy hasn't been tested against measurement.", "The remaining notes are on the crystal's structure and ground state.", "r²SCAN can give a metal moments that are too large, or that the real one lacks, and can choose the wrong order."], "caution": "The crystal's structure or ground state is in some doubt; see the notes after the results.", "structure": {"cell": {"a": 6.075}, "sites": [["V", "4a", 0, 0, 0], ["V", "8c", 0.25, 0.25, 0.25], ["W", "4b", 0.5, 0.5, 0.5]], "relaxed_in": "r²SCAN", "starting_structure": "a calculated one from the Open Quantum Materials Database"}, "values": {"unscreened_plasma_energy_of_free_electrons_eV": 5.34, "lowest_plasmon_eV": 10.86, "interband_onset_eV": null, "reflectance_percent": {"450 nm": 53, "550 nm": 55, "633 nm": 56, "650 nm": 56}, "permittivity_at_633_nm": {"ε1": 1.6, "ε2": 24}, "dip_in_reflectance": {"wavelength_nm": 420, "reflectance_percent": 52}, "interband_ε2": {"0.5 eV": 128, "0.75 eV": 74, "1 eV": 27, "1.25 eV": 20, "1.5 eV": 22, "2 eV": 24, "3 eV": 21, "5 eV": 15}, "colour_CIELAB": {"L*": 79, "a*": 0, "b*": 2, "C*": 2}, "sunlight_absorbed_by_an_opaque_piece_percent": 37, "daylight_through_a_10_nm_film_percent": 19, "width_of_hyperbolic_range_eV": null, "absorption_of_a_small_sphere_in_water_um2_per_um3": {"400 to 700 nm": 11, "700 to 1350 nm": 5.1}, "mean_interband_ε2_from_800_to_2500_nm": 49}, "ground_state": {"method": "r²SCAN", "program": "dft", "energy_above_hull_meV_per_atom": 1, "magnetic_order": "antiferromagnetic"}, "notes_on_the_results": {"notes": ["The free electrons' plasma energy is 5.34 eV (5.5 at 55° from a, 5.3 at 35° from a and 5.3 at 45° from b). The mean ε₁ first rises through zero at 1.65 eV, but with an ε₂ of 24 that is too damped to count as a plasmon. The lowest zero that is sharp, or has little loss, is the plasmon at 10.86 eV.", "Up to 8 eV, the mean ε₂ of the transitions between bands has a local peak of 25 at 4.4 eV. It is already over 1 at 0.3 eV, the lowest energy that is looked at, so no onset is given. A clear window, in which it stays under 1 just above the plasmon, is looked for only where the plasmon lies under 5 eV.", "The absorption of a small sphere of it in water has no strong, clear peak between 0.5 and 5 eV, but rises to 26 μm² per μm³ by 5 eV. The sphere's plasmon needs ε₁ near −3.5 and a small ε₂.", "From 1.55 eV to 1.83 eV, ε₁ is negative for one polarisation and positive for another. But to count as hyperbolic it has to be larger in size than ε₂ in both, and no such range is 0.05 eV wide. Within that stretch it comes nearest at 1.72 eV, where ε is −1.5 + 24i at 55° from a and 1.6 + 25i at 35° from b.", "The order of its spins splits polarisations that the structure makes alike, so its contrast between polarisations and any hyperbolic range may owe something to that order, and aren't given as values.", "The remaining notes are on the crystal's structure and ground state.", "In its magnetic order, a distortion strains the crystal by up to 0.7%, which is averaged out in the structure that is given."]}, "run_times": {"this_property": ["r²SCAN single point with independent-particle optics (8 atoms, 2,048 k-points, 132 bands, k·p interpolation between the k-points, spin-polarised): 1.7 min on 16 vCPUs (AMD EPYC)."]}}